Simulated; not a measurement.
{"formula": "Cs3RhH6", "space_group": "Fm-3m", "property": "effective masses", "method": {"name": "r²SCAN without spin–orbit coupling or phonons, as the bare bands' conductivity masses, averaged over each edge's carriers at 300 K", "program": "The DFT code and BoltzTraP2 26.3.1"}, "notes": ["The distance to the next band is the least at one k-point, among the states within 0.1 eV of the edge.", "Spin–orbit coupling splits a degenerate valence top, and in our tests on nine cubic crystals made the holes' density-of-states mass 1.8 times lighter.", "The remaining notes are on the crystal's structure and ground state.", "The gap in r²SCAN is typically 20 to 30% too narrow, by our tests."], "caution": "Some of these results are doubtful; see the notes after them.", "values": {"electron_mass_mₑ": 0.59, "electron_density_of_states_mass_mₑ": 1.1, "effective_density_of_conduction_states_at_300_K_per_cm3": 3e+19, "conduction_bottom_at": "Γ", "distance_to_the_next_conduction_band_eV": 0.0, "hole_mass_mₑ": 45, "hole_density_of_states_mass_mₑ": 41, "effective_density_of_valence_states_at_300_K_per_cm3": 6.7e+21, "valence_top_at": "Γ", "distance_to_the_next_valence_band_eV": 0.0}, "structure": {"cell": {"a": 9.112}, "sites": [["Cs", "4a", 0, 0, 0], ["Cs", "8c", 0.25, 0.25, 0.25], ["Rh", "4b", 0.5, 0.5, 0.5], ["H", "24e", 0.3168, 0, 0]], "relaxed_in": "r²SCAN", "starting_structure": "a calculated one from the Alexandria database"}, "ground_state": {"method": "r²SCAN", "program": "dft", "energy_above_hull_meV_per_atom": 0, "magnetic_order": "none"}, "notes_on_the_results": {"notes": ["Two bands meet at the conduction bottom, to within 5 meV.", "Three bands meet at the valence top, to within 5 meV."], "on_the_method": {"known_error": "We have no test on bands as narrow as its holes', whose masses depend strongly on the functional, and whose real carriers often hop as small polarons."}}, "run_times": {"this_property": ["r²SCAN single point with band energies, 4 runs (10 atoms, 4×4×4 k-mesh): from 5 s (bands at 20 k-points) to 7 s (bands at 97 k-points) on 4 vCPUs (AMD EPYC), summing to 25 s.", "r²SCAN single point with band energies, 2 runs (10 atoms, 4×4×4 k-mesh, bands at 320 k-points): 7 to 9 s each on 16 vCPUs (AMD EPYC).", "BoltzTraP2, band interpolation and Boltzmann transport (10 atoms, 5 bands, 207 irreducible k-points): 11 s on 4 vCPUs (AMD EPYC).", "Together these used 6.7 vCPU-minutes."]}}